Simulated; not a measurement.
{"property": "capture of carriers at a defect's level", "host": "wurtzite AlN", "formula": "AlN", "space_group": "P6_3mc", "defect": "B on a site of Al next to an interstitial N", "symbol": "B_Al–N_i", "level": "(0/-1)", "series": ["Capture at the levels of B_Al–N_i in wurtzite AlN", "Capture at the (0/-1) level of B_Al in wurtzite AlN, alone and with a neighbouring defect", "Capture at the (0/-1) level of N_i in wurtzite AlN, alone and with a neighbouring defect"], "method": "Every value is calculated by DFT, and not measured, in our plane-wave PAW DFT code. Each is under its method's name: the screened hybrid HSE06; DD-r²SCAN, which is r²SCAN with a share of 1/ε∞ = 0.236 of unscreened exact exchange; the middle-range hybrid HISS; or plain r²SCAN, whose gap is too narrow. The cell has 160 sites, on r²SCAN's lattice, with one mean-value k-point and smooth cutoffs centred on 480 eV (HSE06 and HISS) and 510 eV (DD-r²SCAN and r²SCAN). Each charge's start came from a search of many sites, shapes and spins in r²SCAN and HSE06, on an earlier build. HSE06 relaxed those starts. To find two states that a downhill path joins, one charge's structure is then given the other charge and relaxed. Each method relaxed both states at those spins, and followed each along the line through the minima, with closed shells kept unpolarised. Lower electronic states were searched for at both minima's structures, and not at the other points. The points take a looser SCF tolerance than the default, which moved a test's energy by under 0.2 meV. Where the carrier leaves its orbital on the defect, the difference of the two curves is extended as a straight line. Levels have Kumagai and Oba's correction (Phys. Rev. B 89, 195205), and count from that method's own band edges. The ions beyond the cell are added, as a second vibration that a point charge displaces, to the relaxation energies, Huang–Rhys factors, light, barriers and cross-sections. Cross-sections follow Alkauskas, Yan and Van de Walle (Phys. Rev. B 90, 075202), on each method's anharmonic curves. All take HSE06's electron–phonon coupling with the bands within 26 meV of the edge, uncorrected for the cell's charge, and a point charge's Sommerfeld factor at HSE06's harmonic mean mass. That analysis is by our own code. There is no spin–orbit coupling, dispersion term, vibrational entropy or narrowing of the gap by vibrations.", "lab_check": {"result": "This kind missed most of the marks that were set before it was compared with measurements. Only its levels passed. The figures are HSE06's, mostly for Si, Ge and GaN, and no gate oxide or silicon nitride was checked.", "levels": "Passed in HSE06 and DD-r²SCAN, and missed in the other two. 55 of 57 were found, and missed by 0.13 eV on average (10% of the gap), and by up to 0.67. DD-r²SCAN's missed by 0.13, HISS's by 0.18 and r²SCAN's by 0.28. Differences within a host missed by 0.14 eV, which is 90% of their mean size, though those over 0.2 eV had the right sign in 93% of pairs. The only three in oxides (Ga₂O₃ and ZnO) were all about 0.4 eV too shallow (34 to 71% of their depth). HSE06's gaps of GaN and AlN are 8% too narrow, and the other hybrids' 5 to 16% too wide. Oxides' gaps may be further off.", "relaxation_energies": "Missed. 20 were too large by 0.17 eV on average (53% of the measured mean), as an offset and not a factor, and the other hybrids' were larger still. In GaN about 0.07 eV of that comes from how the measured ones are defined. Changes within a host were good to 28%, and those over 0.1 eV had the right sign in 96% of pairs. Ten phonon energies were 37% too low, largely as they leave out the ions beyond the cell.", "light": "Missed. All 16 energies were too low, by 0.45 eV on average (17%; DD-r²SCAN's missed by 12% and HISS's by 11%) and by up to 1.3 in ZnO, though changes over 0.2 eV within a host all had the right sign. Ten widths in GaN were within 11% on average, but their order was unreliable.", "cross_sections": "Missed badly. 30 of 44 got a value. The 16 that release under three times their relaxation energy were off by a median factor of 10, and by up to 10⁵. The other 14 were off by a median factor of about 6,000, and by up to 10¹⁰ or more, nearly all too low, as were all 7 at attractive centres.", "barriers": "Missed. The cross-sections' own had a value for only 11, which missed by 0.02 eV on average, or as much as their size. Of the 16 classical barriers on the curves, 8 were under 0.1 eV, and the rest were 0.12 to 2.3 eV. So a high barrier or a small cross-section here doesn't show that the real capture is slow."}, "known_error": "A random sample, of 69 levels of 25 defects, was repeated in HSE06 in a cell about twice as large, at one k-point. In gaps over 2 eV the levels moved by 0.3% of the gap on average, the relaxation energies by 1.5% of their mean and the barriers by 5% of theirs. In narrower gaps those were 1.3%, 7% and 27%, the last mostly in a few cases. Cross-sections typically moved under twofold, but at worst by over 10⁵ (in Ge). By the later, fuller set of those repeats, about one in nine distances between the minima, and one in seven Huang–Rhys factors, moved by 10% or more. Searching 26 crossings in all coordinates changed their barriers by about 20% of their mean, and lowered 5 by over 0.1 eV. In a small cell, VASP's HSE06 repeated 172 sums of the two relaxation energies to 0.3% of their mean in the wider gaps, and to 0.5% in the narrower. In one more it ended in another electronic state, and was 55% higher. A barrier that rests on an extended curve is rough. Searching 61 defects again, with three times the random moves, found a lower state at 7 of their 183 stable charges (4%).", "definitions": "Q is the mass-weighted distance along the straight line from the higher charge's minimum (x = 0) to the lower's (x = 1). A charge's relaxation energy is its energy at the other's structure above its own minimum. Its phonon energy is from the cell's curvature along Q about that minimum, and its Huang–Rhys factor counts the phonons in its relaxation. A barrier on the curves is the least classical energy at which the two states meet, with the carrier at its band's edge. Tunnelling or a crossing off the line can make a real activation energy far lower, and a repulsive centre's field adds to it. Marcus's is (released − λ)²/4λ, for the mean relaxation energy λ, where the two are within twofold. A capture is inverted if it releases more than the final charge's relaxation energy. Light's energies are vertical ones, between the level and that band's edge. They're given where they lie in the gap and both charges keep the carrier on the defect, and don't show that it glows. A width is at half height, for a Gaussian. It takes one vibration along the line for all those in the cell, and so is narrower than they would give wherever soft and stiff ones both take part. A cross-section is for direct capture by many phonons alone, into one final structure, and is the coefficient over √(3kT/m), with the density-of-states mass. It leaves out capture through excited or hydrogen-like states, other vibrations, Auger capture and light, so a real one can be far larger. The carrier is taken to be in its band, though many oxides trap holes by themselves. A host's atom between the sites, with an empty site beside it, has sometimes just swung aside by about 1 Å, with its bonds whole. A small v is a vacancy.", "band_gap_eV": {"HSE06": 5.59, "DD-r²SCAN": 6.65, "HISS": 6.62, "r²SCAN": 4.91}, "level_above_valence_band_eV": {"HSE06": 2.74, "DD-r²SCAN": 3.26, "HISS": 3.22, "r²SCAN": 2.17}, "distance_between_the_minima_u½Å": {"HSE06": 1.19, "DD-r²SCAN": 1.22, "HISS": 1.23, "r²SCAN": 1.2}, "longest_move_of_an_atom_Å": {"HSE06": 0.12, "DD-r²SCAN": 0.12, "HISS": 0.14, "r²SCAN": 0.12}, "part_of_each_relaxation_energy_from_ions_beyond_the_cell_eV": 0.2, "states": [{"charge": 0, "net_spin_μB": 1, "structure_in_HSE06": "One B lies 0.36 Å from a 4-fold site of Al, with 4 N at 1.50 to 1.64 Å. One N lies between the sites, with 1 N at 1.35 Å, 1 B at 1.50 Å and 3 Al at 2.07 to 2.29 Å. Those two atoms are 1.50 Å apart.", "relaxation_energy_eV": {"HSE06": 1.06, "DD-r²SCAN": 1.13, "HISS": 1.17, "r²SCAN": 0.99}, "phonon_energy_meV": {"HSE06": 73, "DD-r²SCAN": 74, "HISS": 74, "r²SCAN": 70}, "Huang_Rhys_factor": {"HSE06": 14.0, "DD-r²SCAN": 14.0, "HISS": 15.0, "r²SCAN": 13.0}}, {"charge": -1, "net_spin_μB": 0, "structure_in_HSE06": "One N lies between the sites, with 1 B at 1.47 Å, 1 N at 1.47 Å and 3 Al at 1.97 to 2.17 Å. One B lies 0.32 Å from a 4-fold site of Al, with 4 N at 1.47 to 1.69 Å. Those two atoms are 1.47 Å apart.", "relaxation_energy_eV": {"HSE06": 1.05, "DD-r²SCAN": 1.11, "HISS": 1.14, "r²SCAN": 1.02}, "phonon_energy_meV": {"HSE06": 71, "DD-r²SCAN": 72, "HISS": 73, "r²SCAN": 69}, "Huang_Rhys_factor": {"HSE06": 14.0, "DD-r²SCAN": 15.0, "HISS": 15.0, "r²SCAN": 14.0}}], "electron_capture": {"reaction": "B_Al–N_i(0) + e⁻ → B_Al–N_i(-1)", "centre": "neutral", "energy_released_eV": {"HSE06": 2.85, "DD-r²SCAN": 3.39, "HISS": 3.4, "r²SCAN": 2.73}, "Marcus's_barrier_eV": {"HSE06": 0.77, "DD-r²SCAN": 1.14, "HISS": 1.09, "r²SCAN": 0.75}, "emitted_light_eV": {"HSE06": 1.8, "DD-r²SCAN": 2.27, "HISS": 2.25, "r²SCAN": 1.72}, "its_width_at_0_K_eV": {"HSE06": 0.67, "DD-r²SCAN": 0.69, "HISS": 0.7, "r²SCAN": 0.66}, "absorbed_light_that_frees_the_carrier_eV": {"HSE06": 3.91, "DD-r²SCAN": 4.52, "HISS": 4.56, "r²SCAN": 3.72}, "doubts_on_the_cross_section": "The coupling along the line is very weak, as it is where symmetry forbids it, so other vibrations, or a band just past the edge, may carry the capture.", "direct_multiphonon_cross_section_at_300_K_cm²": {"HSE06": 5.5e-23, "DD-r²SCAN": "under 1e-24", "HISS": "under 1e-24", "r²SCAN": 1.2e-22}, "in_HSE06": {"coupling_eV_per_u½Å": 0.0029, "coupling_taken_at": "B_Al–N_i(-1)", "Sommerfeld_factor_at_300_K": 1.0, "coefficient_at_300_K_cm³_per_s": 1.2e-15, "cross_section_cm²": {"150 K": 4.3e-23, "450 K": 1.3e-22}, "its_activation_energy_near_300_K_eV": 0.04}}, "hole_capture": {"reaction": "B_Al–N_i(-1) + h⁺ → B_Al–N_i(0)", "centre": "attractive", "energy_released_eV": {"HSE06": 2.74, "DD-r²SCAN": 3.26, "HISS": 3.22, "r²SCAN": 2.17}, "barrier_rests_on_an_extended_curve_in": "DD-r²SCAN, HISS and r²SCAN", "Marcus's_barrier_eV": {"HSE06": 0.67, "DD-r²SCAN": 1.02, "HISS": 0.92, "r²SCAN": 0.34}, "emitted_light_eV": {"HSE06": 1.68, "DD-r²SCAN": 2.13, "HISS": 2.05, "r²SCAN": 1.18}, "its_width_at_0_K_eV": {"HSE06": 0.67, "DD-r²SCAN": 0.69, "HISS": 0.71, "r²SCAN": 0.63}, "absorbed_light_that_frees_the_carrier_eV": {"HSE06": 3.79, "DD-r²SCAN": 4.38, "HISS": 4.36, "r²SCAN": 3.19}, "doubts_on_the_cross_section": "An attractive centre often captures much faster through its hydrogen-like states.", "direct_multiphonon_cross_section_at_300_K_cm²": {"HSE06": 1.3e-20, "DD-r²SCAN": 8.2e-23, "HISS": 6e-22, "r²SCAN": 1.5e-18}, "its_range_among_the_hybrids_in_decades": 2.2, "in_HSE06": {"coupling_eV_per_u½Å": 0.0045, "coupling_taken_at": "B_Al–N_i(0)", "Sommerfeld_factor_at_300_K": 16.0, "coefficient_at_300_K_cm³_per_s": 1.2e-13, "cross_section_cm²": {"150 K": 1.5e-20, "450 K": 2.5e-20}, "its_activation_energy_near_300_K_eV": 0.02}}, "agreement_between_methods": {"the_level_lies": {"in the gap's lower half": "HSE06, DD-r²SCAN, HISS and r²SCAN"}, "the_lower_barrier_on_the_curves_is": {"the hole's": "HSE06, DD-r²SCAN, HISS and r²SCAN"}, "the_electron's_capture_is": {"inverted": "HSE06, DD-r²SCAN, HISS and r²SCAN"}, "the_hole's_capture_is": {"inverted": "HSE06, DD-r²SCAN, HISS and r²SCAN"}, "range_of_λ_among_the_hybrids_as_percent_of_its_mean": 9}, "atoms_in_HSE06": {"orbital_that_takes_the_carrier": "By Löwdin's projections at x = 0.5 and one k-point, which can make like atoms differ, it has 52% on N1 (mostly p) and 23% on N2 (mostly p), and 1% on the half of the atoms that is furthest from the defect.", "bonds_and_near_distances_that_change_most_Å_from_0_to_-1": ["Al2–N1 2.288 → 2.143", "Al3–N1 2.291 → 2.166", "N1–N2 1.353 → 1.466", "Al1–N1 2.072 → 1.967", "Al3–N2 1.939 → 1.850", "Al2–N2 1.938 → 1.853"], "columns": "atom | place at x = 0, in Å from the defect's middle | move to x = 1, in Å | moments at x = 0 and 1, in μB | Bader charges likewise", "nearest_atoms": ["B1 | 0.65 -0.38 -0.01 | -0.07 0.04 0.02 | 0.03 0.00 | 2.19 2.19", "N1 | -0.65 0.38 0.01 | -0.04 0.01 0.05 | 0.49 0.00 | -1.12 -1.61", "N2 | -1.43 0.83 -1.00 | -0.07 0.05 -0.06 | 0.23 0.00 | -1.46 -1.70", "N3 | 1.83 0.53 -0.70 | 0.01 0.00 -0.01 | 0.02 0.00 | -2.38 -2.39", "N4 | 0.64 -0.37 1.64 | 0.00 0.00 0.02 | 0.01 0.00 | -2.36 -2.37", "N5 | 0.47 -1.85 -0.69 | 0.00 -0.01 -0.01 | 0.02 0.00 | -2.38 -2.39", "Al2 | -2.85 -0.23 -0.20 | 0.12 0.02 0.00 | 0.03 0.00 | 2.49 2.50", "Al3 | -1.23 2.58 -0.20 | 0.04 -0.10 0.00 | 0.03 0.00 | 2.49 2.50"]}, "curves_in_HSE06": {"columns": "x | Q in u½Å | the cell's energy in eV above its own minimum, of B_Al–N_i(0) | of B_Al–N_i(-1). Brackets mark a point that the curve leaves out, as one charge's electrons are changing their state there or before it, and a dash one that wasn't obtained.", "points": ["-1.65 | -1.97 | 2.607 | 5.906", "-1.22 | -1.46 | 1.406 | 4.171", "-0.81 | -0.97 | 0.606 | 2.774", "-0.40 | -0.48 | 0.145 | 1.663", "0.00 | 0.00 | 0.000 | 0.852", "0.25 | 0.30 | 0.056 | 0.480", "0.50 | 0.60 | 0.220 | 0.214", "0.75 | 0.90 | 0.489 | 0.053", "1.00 | 1.19 | 0.857 | 0.000", "1.40 | 1.68 | 1.649 | 0.141", "1.84 | 2.19 | 2.723 | 0.601", "2.27 | 2.72 | (3.896) | 1.402", "2.73 | 3.26 | – | 2.602"]}, "host_crystal": {"primitive_cell_Å": ["3.1071 0.0000 0.0000", "-1.5536 2.6908 0.0000", "0.0000 0.0000 4.9789"], "supercell_matrix": [[-4, 0, 0], [1, -2, 2], [2, 5, 0]], "nearest_image_Å": 12.4, "means_over_directions_in_r²SCAN": {"optical_permittivity": 4.24, "static_permittivity": 8.23, "mean_longitudinal_optical_phonon_meV": 113}, "masses_of_one_band_and_valley_in_HSE06": {"electron": {"density_of_states": 0.3, "harmonic_mean": 0.3}, "hole": {"density_of_states": 1.6, "harmonic_mean": 0.64}}}, "run_times": ["HSE06 relaxation and search for lower electronic states in our DFT code, 3 runs (161 atoms): 19 to 22 s each on one H100.", "HSE06 in our DFT code: both charges' relaxations, the points of both curves, and the searches for lower electronic states (161 atoms): 104 s on one H100.", "HSE06 relaxation of the perfect supercell, and band edges in the primitive cell, in our DFT code (160 atoms): 16 s on one H200.", "HSE06 electron–phonon couplings with the band edges in our DFT code (161 atoms): 93 s on one H100.", "DD-r²SCAN in our DFT code: both charges' relaxations, the points of both curves, and the searches for lower electronic states (161 atoms): 140 s on one H100.", "DD-r²SCAN relaxation of the perfect supercell, and band edges in the primitive cell, in our DFT code (160 atoms): 17 s on one H200.", "HISS in our DFT code: both charges' relaxations, the points of both curves, and the searches for lower electronic states (161 atoms): 170 s on one H100.", "HISS relaxation of the perfect supercell, and band edges in the primitive cell, in our DFT code (160 atoms): 34 s on one H200.", "r²SCAN in our DFT code: both charges' relaxations, the points of both curves, and the searches for lower electronic states (161 atoms): 429 s on 32 vCPUs (Intel Xeon 6975P-C).", "r²SCAN relaxation of the perfect supercell, and band edges in the primitive cell, in our DFT code (160 atoms): 12 s on one H200."]}